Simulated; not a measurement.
{"formula": "Cs3PdPb4", "space_group": "Pmmn", "property": "plasma frequency and Fermi velocity", "method": {"name": "r²SCAN", "program": "The DFT code and BoltzTraP2 26.3.1", "known_error": "In our tests on 28 metals, its plasma frequencies missed the measured ones by 13% in the median and were mostly too high, most of all in the magnets Fe and FeSn, at 1.7 and 2.6 times the measured."}, "notes": ["BoltzTraP2 interpolated the bands from 384 irreducible k-points. The sums over the Fermi surface are at 300 K, without spin–orbit coupling. The plasma frequency is Drude's, unscreened. All electrons are taken to have one mean free path λ, which isn't calculated. Correlations that make electrons heavier are left out."], "caution": "Some of these results are doubtful; see the notes after them.", "structure": {"origin_choice": 2, "cell": {"a": 7.762, "b": 14.475, "c": 6.393}, "sites": [["Cs", "2a", 0.25, 0.25, 0.0419], ["Cs", "4e", 0.25, 0.0127, 0.6584], ["Pd", "2b", 0.25, 0.75, 0.8169], ["Pb", "4e", 0.25, 0.6331, 0.1552], ["Pb", "4f", 0.5367, 0.25, 0.5322]], "relaxed_in": "r²SCAN", "starting_structure": "a calculated one from the Alexandria database"}, "values": {"plasma_frequency_eV": 2.02, "rms_fermi_velocity_1e5_m_per_s": 4.74, "resistivity_times_mean_free_path_1e-16_ohm_m2": 65.4, "lowest_plasma_frequency_eV": 0.16, "highest_plasma_frequency_eV": 3.44, "resistivity_times_mean_free_path_along_best_axis_1e-16_ohm_m2": 23.3, "resistivity_times_mean_free_path_along_worst_axis_1e-16_ohm_m2": null}, "ground_state": {"method": "r²SCAN", "program": "dft", "energy_above_hull_meV_per_atom": 43, "magnetic_order": "none"}, "notes_on_the_results": {"notes": ["The plasma frequency is 3.44 eV along c, 0.60 along a and 0.16 along b, with a root mean square of 2.02. On their own k-mesh, these sums have 0.31 states per eV and atom at the Fermi level.", "The resistivity times λ is 23.3 × 10⁻¹⁶ Ω m² along c, 365 along a and 4300 along b, with a harmonic mean of 65.4. A product of over 999 isn't given as a value, since it is only rough, and the k-mesh's noise can make it far too low.", "A plasma frequency under 0.2 eV may be mostly the k-mesh's noise.", "Its free electrons move almost only along one direction. Such a metal often opens a gap by a Peierls distortion, which needs a larger cell or less symmetry than the relaxation allows.", "The remaining notes are on the crystal's structure and ground state.", "Spin–orbit coupling takes the ground state's density of states at the Fermi level from 0.28 to 0.40 per eV per atom."]}, "run_times": {"this_property": ["r²SCAN single point with band energies, 7 runs (16 atoms, 64 k-points): from 31 s (bands at 30 k-points) to 1.7 min (bands at 320 k-points) on 16 vCPUs (Intel Xeon), summing to 8.5 min.", "BoltzTraP2, band interpolation and Boltzmann transport, 4 runs (16 atoms, 6 bands): from 2 s (30 irreducible k-points) to 3 s (384 irreducible k-points) on 4 vCPUs (AMD EPYC), summing to 11 s.", "Together these used 2.3 vCPU-hours."]}}